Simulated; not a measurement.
{"formula": "Mg2SiS4", "space_group": "Pnma", "property": "point defect", "of": {"defect": "Al on Si's site"}, "method": {"name": "r²SCAN supercell at one k-point, searched from several starting structures in PBEsol, corrected for its size, and set against HSE06's band edges", "program": "VASP 6.6.1, with our DFT code for the band edges and the permittivity, and pydefect 0.10.1 for the correction", "known_error": "Twenty-four acceptors' levels were 0.26 eV from measured ones on average, and mostly too deep, and localised holes were up to 0.8 eV too deep; formation energies were 0.5 eV off for Schottky and Frenkel pairs, nearly all in halides, and a like calculation of neutral oxygen vacancies was 0.8 eV off."}, "notes": ["Charges from +3 to −1 were calculated, in a supercell of 56 atoms whose images lie 9.5 Å apart. There, at one mean-value k-point, away from Γ, VASP relaxed 13 defect structures with PBEsol, and then, with r²SCAN, the best at each charge that the defect held. A relaxation stops, often at its first step in the second functional, once it is predicted to gain under 4 meV more in the first or 8 meV in the second, and that gain is counted. One that runs out of steps may have up to 50 meV left. The size correction (after Kumagai and Oba) uses a static permittivity of 8.5 to 9.5 by axis.", "The remaining notes are on the crystal's structure and ground state.", "The gap in r²SCAN is typically 20 to 30% too narrow, by our tests."], "caution": "Some of these results are doubtful; see the notes after them.", "structure": {"cell": {"a": 12.722, "b": 7.434, "c": 5.926}, "sites": [["Mg", "4a", 0, 0, 0], ["Mg", "4c", 0.2312, 0.25, 0.4927], ["Si", "4c", 0.4105, 0.25, 0.9059], ["S", "4c", 0.065, 0.25, 0.739], ["S", "4c", 0.4078, 0.25, 0.2611], ["S", "8d", 0.1661, 0.5242, 0.2533]], "relaxed_in": "r²SCAN", "starting_structure": "a calculated one from the Materials Project"}, "values": {"host_band_gap_eV": 4.03, "stable_charges": [0, -1], "further_charges_may_be_stable": true, "transition_levels": [{"charges": "0/-1", "above_valence_band_eV": 0.69, "below_conduction_band_eV": 3.34, "kind": "hole localised at the defect"}], "formation_energy_with_fermi_level_at_valence_band_top_eV": {"+2": 1.19, "+1": 1.16, "0": 1.1, "-1": 1.8}, "formation_energy_with_fermi_level_in_mid_gap_eV": -0.22, "growth_for_these_energies": {"favours_the_defect": "most", "chemical_potentials_from_elements_at_0_K_eV": {"Al": -3.23, "Si": -2.58}, "in_equilibrium_with": ["elemental S", "solid MgS from the Materials Project", "solid MgAl₂S₄ from the Materials Project"]}, "unpaired_electrons": {"0": 1, "-1": 0}, "capture_of_a_carrier": {"charge_before": 0, "captures": "electron", "zero_phonon_line_eV": 3.34, "relaxation_energy_eV": 0.72, "mean_phonon_energy_meV": 36, "huang_rhys_factor": 20.0, "classical_barrier_to_nonradiative_capture_eV": 2.39, "emission_peak_if_radiative_eV": 2.62, "emission_width_at_300_K_eV": 0.49}}, "ground_state": {"method": "r²SCAN", "program": "our DFT code", "energy_above_hull_meV_per_atom": 0, "magnetic_order": "none"}, "notes_on_the_results": {"notes": ["Aligned by the mean electrostatic potential, HSE06's valence-band top lies 0.46 eV below r²SCAN's, and its conduction-band bottom 0.11 eV above r²SCAN's, whose gap is 3.46 eV with the supercell's settings. Unless it is said below, a deep level stays put while those edges move, so its depth changes by that edge's shift.", "At the level (0/−1) the hole is localised on a single S (one with 1 Al and 3 Mg neighbours). Its energy is taken from the orbital that it empties, in the distorted cell with that orbital filled, since r²SCAN would spread it out, and moves with the valence-band top from r²SCAN to HSE06. It isn't known whether the defect can turn positive, since no starting structure put a second hole into the first one's distortion.", "At a charge of −1, it has 4 S at 2.20 to 2.25 Å, where Si had 4 S at 2.11 to 2.14 Å. At a charge of 0 the defect has the localised hole. 64% of its orbital is on one S, with 13% in all on two more S nearby. The first S's bond to Al, of 2.20 Å, lengthens by 0.05 Å, and its 3 bonds to Mg, of 2.53 Å, lengthen by between 0.06 and 0.28 Å.", "At a charge of +1 it or the atoms near it can rearrange, but the best such structure that was found misses being stable by 0.06 eV where it comes nearest: it has 4 S at 2.16 to 2.29 Å, where Si had 4 S at 2.11 to 2.14 Å, and lies 0.5 Å off the site, and 2 S atoms have moved 0.8 Å off their sites.", "At a charge of 0 the defect can capture an electron from the conduction-band bottom, which frees 3.34 eV. The atoms then move, by 2.4 amu^½ Å in mass-weighted distance, and give 0.72 eV to phonons, so the emission peaks at 2.62 eV. Of that relaxation, 0.21 eV is the correction for the cell's size, mostly for the ions' polarisation beyond it. The motion and its forces are only those within the cell. By the forces that set off that motion, the phonons' mean energy is 36 meV, and so the Huang–Rhys factor is 20. That makes the band 0.38 eV wide at half its height in the cold, and 0.49 eV at 300 K. The two states' parabolas cross 2.4 eV up, which is the classical barrier to capture without light. Any error in HSE06's gap passes into these energies. Stiff modes rule the phonons' mean energy, so the Huang–Rhys factor is a lower bound. In our tests in GaN, this method's emission peaks were 0.15 to 0.9 eV too low.", "With the Fermi level less than 2.23 eV below the conduction-band bottom its energy is below zero, so it would form until it had pushed the Fermi level back.", "Only the nearest neighbours are listed, so longer bonds may be left out. HSE06 often makes so wide a gap too narrow, by a few tenths of an eV or, in the widest, by over 2 eV, so levels may lie further from one edge or both than is given, and one just inside the true gap may be missed. The edges' error also passes into the formation energies of charged states, and of those with a shallow or localised carrier."]}, "run_times": {"this_property": ["Our DFT code, r²SCAN single point (28 atoms, 16 k-points): 14 s on 4 vCPUs (AMD EPYC).", "Our DFT code, HSE06 single point (28 atoms, 18 k-points): 57 s on 32 vCPUs (AMD EPYC).", "Our DFT code, r²SCAN single point with band energies (28 atoms, 40 k-points, bands at 4 k-points): 11 s on 16 vCPUs (AMD EPYC).", "Our DFT code, r²SCAN DFPT Γ-point phonons, permittivity and Born charges with their ground state (28 atoms, 16 k-points, further k-points of its own for the field's response): 87 s on 16 vCPUs (AMD EPYC).", "pydefect, finite-size charge corrections, 21 runs: 2 to 4 s each on 4 vCPUs, summing to 51 s.", "Its runs, timed or not, include those on the perfect crystal, and any on an element, but not those behind its hull of competing phases."]}}